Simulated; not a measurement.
{"formula": "Ti3GeO", "space_group": "Cmcm", "property": "relaxed structure and formation energy", "method": {"name": "r²SCAN", "program": "dft", "known_error": "On compounds other than oxides and halides in our tests, it missed measured formation enthalpies by 0.06 eV per atom and volumes by 1.6% on average. Its competing phases and elements may have used one too. Put on one zero, their energies agreed within 0.13 meV per atom in nine of ten, but about one magnetic run in fifty ended in another state."}, "notes": ["A learned potential took the relaxation's first steps, and DFT finished it. No distortion of lower symmetry was looked for, except any that an order of spins or orbitals brings, so the crystal may be unstable against one.", "The hull is built from a list of measured and predicted phases of these elements, in the same method. Most of those were relaxed by a learned potential and then loosely by DFT, which in a few left the potential's cell as it was.", "In our tests the cohesive energies of 22 transition metals missed by 0.4 eV per atom on average, and a compound carries its elements' errors in proportion.", "The states at the Fermi level are averaged over about 0.1 eV.", "A label such as Ti1 counts that element's sites, in the structure's order.", "The formation energy is relative to ω-Ti (lower in r²SCAN than its usual form), diamond Ge and O₂ molecules.", "Our list of phases has no other structure of this formula, so none was compared."], "structure": {"cell": {"a": 3.224, "b": 10.338, "c": 7.989}, "sites": [["Ti", "4c", 0, 0.0493, 0.25], ["Ti", "8f", 0, 0.3651, 0.0506], ["Ge", "4c", 0, 0.7433, 0.25], ["O", "4a", 0, 0, 0]], "relaxed_in": "r²SCAN", "before_relaxation": {"source": "a guess, made by putting other elements into another crystal's structure, and relaxing or resizing it with learned potentials", "space_group": "Cmcm", "cell": {"a": 3.222, "b": 10.271, "c": 8.025}, "sites": [["Ti", "4c", 0, 0.05, 0.25], ["Ti", "8f", 0, 0.3656, 0.0482], ["Ge", "4c", 0, 0.7457, 0.25], ["O", "4a", 0, 0, 0]]}}, "values": {"formation_energy_eV_per_atom": -1.542, "energy_above_hull_meV_per_atom": 6, "cohesive_energy_eV_per_atom": 5.7, "band_gap_eV": 0.0, "states_at_fermi_level_per_eV_per_atom": 0.46, "unenhanced_sommerfeld_coefficient_mJ_per_K2_per_mol_of_atoms": 1.09, "density_g_per_cm3": 5.79, "volume_Å3_per_atom": 13.31, "magnetic_order": "none", "dimensions_of_bonding": 3, "is_polar": false, "nearest_neighbours_Å": {"Ti–O": 2.06, "Ti–Ge": 2.57}, "neighbours": {"Ti1": "2 O at 2.06 Å (151° apart), 3 Ge (2 at 2.57 and 1 at 3.16 Å) and 10 Ti (4 at 2.96, 4 at 3.02 and 2 at 3.22 Å)", "Ti2": "2 O at 2.17 Å (96° apart), 3 Ge (2 at 2.59 and 1 at 2.65 Å) and 10 Ti at 2.90 to 3.22 Å", "Ge": "9 Ti (8 at 2.57 to 2.65 and 1 at 3.16 Å)", "O": "6 Ti (2 at 2.06 and 4 at 2.17 Å) [OTi₆ octahedron, angles 84 to 96°]"}, "shortest_distances_of_other_pairs_Å": {"Ge–Ge": 3.22}, "lowest_mixture_of_other_formulas": [{"formula": "Ti5Ge3O", "space_group": "P6_3/mcm", "share_of_atoms": 0.6, "formation_energy_eV_per_atom": -1.256, "structure_is_by_analogy": true}, {"formula": "Ti2O", "space_group": "Pnnm", "share_of_atoms": 0.4, "formation_energy_eV_per_atom": -1.986, "structure_is_by_analogy": true}], "energy_above_that_mixture_meV_per_atom": 6}, "notes_on_the_results": {"notes": ["The relaxed crystal is itself among the listed phases, one built by analogy with a form of Ti₃GeN.", "No lower state came from starting with parallel spins."]}, "run_times": {"relaxation_and_ground_state": ["The learned potential PET-MAD, first guess at the structure, which DFT may not use (10 atoms): 13 s on 4 vCPUs (AMD EPYC).", "r²SCAN single point, 5 runs (10 atoms): from 11 s (288 k-points, light settings) to 22 s (750 k-points) on 4 vCPUs (AMD EPYC), summing to 82 s.", "r²SCAN relaxation (10 atoms, 288 k-points, 5 steps): 9 s on 16 vCPUs (AMD EPYC).", "r²SCAN single point with band energies (10 atoms, 320 k-points, bands at 292 k-points): 10 s on 16 vCPUs (AMD EPYC).", "Together these used 11 vCPU-minutes."]}}